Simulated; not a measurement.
{"formula": "Ta3TeI7", "space_group": "P6_3mc", "property": "band gap under pressure", "method": {"name": "r²SCAN+rVV10, from cells of slightly less and more volume with the shape and atoms relaxed, at 0 K", "program": "dft", "known_error": "In our tests of r²SCAN on nine mostly stiff crystals without moments, the gap's dE/d ln V was on average 1.0 eV from the measured one and its dE/dP 7 meV per GPa, though a soft crystal's error per GPa can be many times that."}, "notes": ["Its molecules, chains or layers are only weakly bound to one another, so the modulus, and any slope per GPa, is rough.", "The slopes leave out spin–orbit coupling, which can change them."], "caution": "Some of these results are doubtful; see the notes after them.", "structure": {"cell": {"a": 7.62, "c": 14.027}, "sites": [["Ta", "6c", 0.1303, 0.8697, 0], ["Te", "2a", 0, 0, 0.1492], ["I", "2b", "1/3", "2/3", 0.8954], ["I", "6c", 0.1692, 0.8308, 0.3686], ["I", "6c", 0.4984, 0.5016, 0.6092]], "relaxed_in": "r²SCAN+rVV10", "starting_structure": "a calculated one from the Materials Project"}, "values": {"gap_slope_with_pressure_meV_per_GPa": -3.8, "gap_slope_with_log_volume_eV": 0.09, "least_direct_gap_slope_with_log_volume_eV": 0.04, "hydrostatic_bulk_modulus_GPa": 24.6}, "ground_state": {"method": "r²SCAN+rVV10", "program": "dft", "energy_above_hull_meV_per_atom": 0, "band_gap_eV": 0.71, "band_gap_with_spin_orbit_eV": 0.65, "magnetic_order": "none"}, "notes_on_the_results": {"notes": ["With 2% less and more volume (steps of 0.02 in ln V), and the shape and atoms relaxed, the pressure changes by +0.54 and −0.44 GPa, which is a bulk modulus of 24.6 GPa. Each 1% of volume changes a by 0.16% and c by 0.68%.", "The r²SCAN+rVV10 gap changes by −1 meV when squeezed and by +2 meV when stretched, so dE/d ln V is 0.09 eV and dE/dP is −3.8 meV per GPa.", "The least direct gap changes by −1 meV when squeezed and by +1 meV when stretched, so its dE/d ln V is 0.04 eV and its dE/dP is −1.5 meV per GPa.", "A slope of under 1 eV in the volume is within the method's error, so even its sign is unsure.", "The remaining notes are on the crystal's structure and ground state.", "At its size, the gap in r²SCAN+rVV10 is typically 20 to 40% too narrow, by our tests, and can be under half the real one."]}, "run_times": {"this_property": ["r²SCAN+rVV10 relaxation in a fixed cell, 5 runs (22 atoms, 75 k-points): from 15 s (3 steps) to 67 s (5 steps) on 16 vCPUs, summing to 3.0 min.", "r²SCAN+rVV10 single point with band energies, 3 runs (22 atoms, 48 k-points): from 26 s (bands at 13 k-points) to 34 s (bands at 25 k-points) on 16 vCPUs (Intel Xeon), summing to 86 s.", "Together these used 71 vCPU-minutes."]}}